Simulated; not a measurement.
{"material": "GaN with Mg on 25% of the cation sites and Sn on 25% of the cation sites, stress-free", "series": ["GaN with 12 Mg on cation sites and 12 X on cation sites, in a cell of 48 formula units, stress-free: the element X changes", "GaN with 12 X on cation sites and 12 Sn on cation sites, in a cell of 48 formula units, stress-free: the element X changes", "GaN with n Mg on cation sites and n Sn on cation sites, in a cell of 48 formula units, stress-free: the number n changes"], "method": "Plane-wave PAW DFT in our DFT code, with static nuclei, in a neutral periodic cell of 48 formula units, Ga24Mg12Sn12N48. Structures were searched with the learned potential PET-MAD, which also proposed the steps, and relaxed on r²SCAN+rVV10's forces at the k-point (¼, ¼, ¼). Values in r²SCAN, PBEsol and LDA are each relaxed again in that functional, on its own lattice, and HSE06's are single points on the r²SCAN+rVV10 structures. Energies, gaps and charges are taken on four k-points that include Γ, after a search for lower electronic states, which also tries spin in the main method, and in the others if the gap is narrow. A gap is between the last filled and the first empty level there, a defect's included. The smooth cutoff is centred at 570 eV, or 510 eV in HSE06. The cell's size and c/a are free, and it keeps its hexagonal shape. The cations are in one fixed quasi-random arrangement. Coordinations are Hoppe's effective ones, with their weighted bond lengths. The dopants' and vacancies' sites aren't searched again in the reversed state, so it can differ in energy. Uniform reversal is a climbing elastic band on which the columns of atoms along c are held in step. The atoms are otherwise free. A barrier is its top over the starting state. That top wasn't tested for a second unstable direction, so a lower way may lie beside it. The polarisation is half the charge that a reversal moves along c, by Berry phases. Those phases, and the images' and the reversed state's energies, are at (¼, ¼, ¼). The steepest slope is the field along c at which the band's own path would run downhill throughout. Nothing is relaxed in a field, so it only estimates the intrinsic coercive field. Real films switch by nuclei and moving walls, at lower fields. The free path holds no atoms, and its barrier depends on the cell's size. It was searched with PET-MAD, on which its way between the saddles rests. The other methods have only the saddle that is highest in the main one.", "known_errors": ["The checks against measurements give mean differences, for r²SCAN+rVV10 unless another method is named. Our marks were set beforehand. A value's is in brackets, and changes between compositions or stresses have to be within 50% of their size, with 80% going the right way.", "The polarisation, against the remanent one of AlScN, AlBN, AlYN, AlGdN, GaScN and ZnMgO films: 7% off on 15 values (mark 10%); the changes are 37% off; 6 of 6 go the right way. This met our marks.", "The steepest slope of a uniform reversal's energy against its polarisation, in stress-free cells, against alloy films' coercive fields: 4.0 times as large on 9 values (mark 50%). This missed our marks. In clamped AlScN it's 6 times. Films switch by nuclei and moving walls.", "That slope's relative changes, against those of coercive fields: the changes are 39% off; 12 of 14 go the right way. This met our marks.", "Barriers have no measured values. Other dopants weren't checked, nor the effects of vacancies.", "VASP's r²SCAN+rVV10 differs by 1% on 6 barriers (of 228 meV per formula unit on average).", "In undoped crystals, on 24 barriers (of 409 meV per formula unit on average), the differences from the RPA are 3% for r²SCAN+rVV10, 4% for r²SCAN, 8% for PBEsol, 4% for LDA and 2% for HSE06.", "The free path is searched twice, the second time harder, and the lower sound one is kept. ", "Our DFT code warns that the Berry phases' mesh is coarse, but 2×2×4 k-points changed 7 polarisations by 0.2% at most.", "Another quasi-random arrangement of the dopants changed 12 uniform barriers by 4% on average, and 19 meV per formula unit at most."], "starting_state": {"r²SCAN+rVV10": {"a_A": 3.301, "c_A": 5.317, "c_over_a": 1.611, "mean_u": 0.3795, "least_and_most_buckling_of_a_column_A": [0.55, 0.73], "volume_per_cation_site_A3": 25.09, "by_element": {"Ga": {"coordination": 3.9, "bond_A": 1.958, "bader_charge_e": 1.65}, "Mg": {"coordination": 3.9, "bond_A": 2.062, "bader_charge_e": 1.7}, "Sn": {"coordination": 3.9, "bond_A": 2.058, "bader_charge_e": 2.0}, "N": {"coordination": 3.9, "bond_A": 2.005, "bader_charge_e": -1.75}}}, "gap_eV": {"r²SCAN+rVV10": 0.85, "HSE06": 1.64}}, "uniform_reversal": {"by the layered hexagonal structure": {"motion": "Each buckled layer flattens, and buckles the other way.", "barrier_meV_per_formula_unit": {"r²SCAN+rVV10": 281.0, "r²SCAN": 290.4, "PBEsol": 268.9, "LDA": 276.0, "HSE06": 292.8}, "polarisation_uC_per_cm2": {"r²SCAN+rVV10": 121.5, "r²SCAN": 121.0, "PBEsol": 121.1, "LDA": 123.5}, "steepest_slope_as_a_field_there_and_back_MV_per_cm": {"r²SCAN+rVV10": [27.8, 26.5], "r²SCAN": [28.9, 27.5], "PBEsol": [27.4, 26.2], "LDA": [28.0, 27.0]}, "reversed_state's_energy_meV_per_formula_unit": {"r²SCAN+rVV10": 5.6, "r²SCAN": 6.0, "PBEsol": 5.6, "LDA": 5.0}, "r²SCAN+rVV10": {"anions'_mean_travel_against_the_cations_A": 1.278, "effective_charge_of_an_anion_over_that_travel_e": -2.98, "images": {"charge_switched_uC_per_cm2": [0.0, 6.9, 16.8, 31.5, 53.2, 83.6, 120.5, 157.4, 188.1, 210.1, 225.2, 235.6, 243.0], "energy_meV_per_formula_unit": [0.0, 16.1, 58.3, 119.1, 189.1, 253.4, 281.8, 254.0, 191.3, 122.6, 62.5, 20.9, 5.6], "largest_force_left_eV_per_A": 0.06}}, "top": {"r²SCAN+rVV10": {"a_A": 3.474, "c_A": 4.616, "c_over_a": 1.329, "mean_u": 0.499, "least_and_most_buckling_of_a_column_A": [0.0, 0.02], "volume_per_cation_site_A3": 24.12, "by_element": {"Ga": {"coordination": 3.7, "bond_A": 1.975, "bader_charge_e": 1.68}, "Mg": {"coordination": 4.3, "bond_A": 2.117, "bader_charge_e": 1.71}, "Sn": {"coordination": 4.5, "bond_A": 2.1, "bader_charge_e": 2.11}, "N": {"coordination": 4.0, "bond_A": 2.039, "bader_charge_e": -1.79}}}, "gap_eV": {"r²SCAN+rVV10": 0.65, "HSE06": 1.4}}}}, "lowest_free_path_found": {"search": "PET-MAD relaxed 10 paths, towards 1 reversed state. The one that was kept, by its r²SCAN+rVV10 top, began as the route by the layered hexagonal structure, taken by single columns. It has 17 high summits in PET-MAD, of which r²SCAN+rVV10 refined 2.", "barrier_meV_per_formula_unit": {"r²SCAN+rVV10": 93.2, "r²SCAN": 87.7, "PBEsol": 87.5, "LDA": 93.2, "HSE06": 85.1}, "r²SCAN+rVV10": {"barrier_eV_per_cell": 4.47, "barrier_over_the_lowest_uniform_one": 0.33, "columns_at_the_top": {"under a fifth of the way": 14, "on their way": 1, "over four fifths of the way": 9}}, "top": {"r²SCAN+rVV10": {"a_A": 3.312, "c_A": 5.405, "c_over_a": 1.632, "mean_u": 0.4739, "least_and_most_buckling_of_a_column_A": [-0.74, 0.78], "volume_per_cation_site_A3": 25.68, "by_element": {"Ga": {"coordination": 3.8, "bond_A": 1.952, "bader_charge_e": 1.65}, "Mg": {"coordination": 3.9, "bond_A": 2.061, "bader_charge_e": 1.7}, "Sn": {"coordination": 3.9, "bond_A": 2.057, "bader_charge_e": 2.02}, "N": {"coordination": 3.8, "bond_A": 2.001, "bader_charge_e": -1.75}}}, "gap_eV": {"r²SCAN+rVV10": 0.78, "HSE06": 1.54}}}, "changes": {"from": "GaN, stress-free", "the barrier to uniform reversal by the layered hexagonal structure, in meV per formula unit": {"r²SCAN+rVV10": -209.2, "r²SCAN": -205.0, "PBEsol": -199.2, "LDA": -211.0, "HSE06": -196.9, "methods_agree_on_the_sign": "yes"}, "the barrier on the lowest free path found, in meV per formula unit": {"r²SCAN+rVV10": -33.0, "r²SCAN": -32.3, "PBEsol": -31.0, "LDA": -33.4, "HSE06": -31.3, "methods_agree_on_the_sign": "yes"}, "the polarisation that reverses by the layered hexagonal structure, in μC/cm²": {"r²SCAN+rVV10": -12.7, "r²SCAN": -12.5, "PBEsol": -12.6, "LDA": -13.1, "methods_agree_on_the_sign": "yes"}}, "r²SCAN+rVV10_structure_at_the_top_by_the_layered_hexagonal_structure": {"cell_A": [[10.421, 0.0, 0.0], [0.0, 12.033, 0.0], [0.0, 0.0, 9.232]], "fractional_positions": {"Ga": "0.9989 0.0064 0.9852; 0.1639 0.2449 0.9838; 0.9969 0.0031 0.4549; 0.1648 0.2470 0.4564; 0.0017 0.1702 0.7146; 0.1620 0.4058 0.7233; 0.9946 0.6667 0.2184; 0.9991 0.4976 0.4698; 0.9933 0.6596 0.7207; 0.3342 0.1654 0.2291; 0.5002 0.4139 0.2157; 0.4997 0.2488 0.4854; 0.4988 0.9274 0.2133; 0.5002 0.9490 0.7278; 0.8394 0.2454 0.9681; 0.6730 0.9985 0.4734; 0.8384 0.2445 0.4731; 0.6739 0.1713 0.7201; 0.8365 0.4117 0.7148; 0.6652 0.4935 0.9515; 0.8346 0.9164 0.2126; 0.6679 0.4951 0.4890; 0.8341 0.7517 0.4724; 0.6805 0.6582 0.7234", "Mg": "0.0030 0.1638 0.2254; 0.1680 0.4084 0.2166; 0.1683 0.9277 0.2221; 0.1658 0.9309 0.7178; 0.3318 0.0058 0.9637; 0.3362 0.0072 0.4762; 0.3265 0.1693 0.7106; 0.5021 0.4168 0.7230; 0.3310 0.4927 0.9640; 0.3241 0.6563 0.7223; 0.6744 0.0011 0.9689; 0.8344 0.7524 0.9682", "Sn": "0.0018 0.4939 0.9696; 0.1578 0.7622 0.9596; 0.1551 0.7591 0.4795; 0.4968 0.2512 0.9546; 0.5021 0.7531 0.9465; 0.3307 0.6647 0.2155; 0.3306 0.4881 0.4788; 0.5066 0.7565 0.4924; 0.6647 0.1646 0.2217; 0.8277 0.4158 0.2263; 0.6684 0.6658 0.2165; 0.8399 0.9218 0.7288", "N": "0.9858 0.9961 0.2246; 0.1744 0.2412 0.2264; 0.9978 0.1664 0.4707; 0.1522 0.4145 0.4642; 0.9987 0.0134 0.7142; 0.1547 0.2522 0.7126; 0.9987 0.1686 0.9685; 0.1653 0.4066 0.9729; 0.9938 0.5065 0.2127; 0.1568 0.7448 0.2218; 0.9906 0.6594 0.4689; 0.1590 0.9244 0.4659; 0.9957 0.4960 0.7261; 0.1509 0.7443 0.7172; 0.9982 0.6637 0.9692; 0.1584 0.9268 0.9735; 0.3466 0.0052 0.2218; 0.4968 0.2543 0.2151; 0.3367 0.1815 0.4678; 0.5112 0.4121 0.4681; 0.3378 0.0012 0.7172; 0.5154 0.2464 0.7237; 0.3262 0.1745 0.9712; 0.5063 0.4223 0.9699; 0.3420 0.4959 0.2310; 0.4998 0.7598 0.2205; 0.3323 0.6699 0.4633; 0.5129 0.9214 0.4835; 0.3205 0.4885 0.7076; 0.5135 0.7269 0.7186; 0.3286 0.6688 0.9750; 0.5068 0.9176 0.9562; 0.6690 0.9905 0.2272; 0.8340 0.2500 0.2266; 0.6678 0.1661 0.4601; 0.8345 0.4163 0.4659; 0.6702 0.0124 0.7135; 0.8336 0.2527 0.7139; 0.6752 0.1716 0.9804; 0.8259 0.4107 0.9747; 0.6578 0.4971 0.2241; 0.8375 0.7537 0.2274; 0.6726 0.6605 0.4598; 0.8338 0.9133 0.4802; 0.6820 0.5000 0.7168; 0.8336 0.7431 0.7119; 0.6669 0.6562 0.9783; 0.8438 0.9191 0.9613"}}, "run_times": ["one route's r²SCAN+rVV10 relaxations and elastic bands in our DFT code, with starts and steps from PET-MAD (96 atoms): 1,034 s on 8 vCPUs (AMD EPYC 9755).", "a search for paths with PET-MAD, and its r²SCAN+rVV10 saddles in our DFT code, 2 runs (96 atoms): 2,321 to 4,420 s each on 16 vCPUs (Intel Xeon 6975P-C).", "r²SCAN+rVV10 single points in our DFT code, with a search for lower electronic states and Bader charges (96 atoms): 947 s on 8 vCPUs (AMD EPYC 9755).", "the phases, bands and saddle relaxed again in r²SCAN, in our DFT code, with steps from PET-MAD (96 atoms): 781 s on 8 vCPUs (AMD EPYC 9755).", "r²SCAN single points in our DFT code, with a search for lower electronic states (96 atoms): 665 s on 8 vCPUs (AMD EPYC 9755).", "the phases, bands and saddle relaxed again in PBEsol, in our DFT code, with steps from PET-MAD (96 atoms): 689 s on 8 vCPUs (AMD EPYC 9755).", "PBEsol single points in our DFT code, with a search for lower electronic states (96 atoms): 697 s on 8 vCPUs (AMD EPYC 9755).", "the phases, bands and saddle relaxed again in LDA, in our DFT code, with steps from PET-MAD (96 atoms): 711 s on 8 vCPUs (AMD EPYC 9755).", "LDA single points in our DFT code, with a search for lower electronic states (96 atoms): 731 s on 8 vCPUs (AMD EPYC 9755).", "HSE06 single points in our DFT code, with a search for lower electronic states (96 atoms): 135 s on one H100.", "r²SCAN+rVV10 single points in our DFT code, with a search for lower electronic states and Berry phases (96 atoms): 233 s on 8 vCPUs (AMD EPYC 9755).", "r²SCAN single points in our DFT code, with a search for lower electronic states and Berry phases (96 atoms): 233 s on 8 vCPUs (AMD EPYC 9755).", "PBEsol single points in our DFT code, with a search for lower electronic states and Berry phases (96 atoms): 229 s on 8 vCPUs (AMD EPYC 9755).", "LDA single points in our DFT code, with a search for lower electronic states and Berry phases (96 atoms): 159 s on 8 vCPUs (AMD EPYC 9755)."]}